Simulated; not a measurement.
{"formula": "Bi3TaO7", "space_group": "P-1", "property": "point defect", "of": {"defect": "Ta vacancy", "site_is_one_of": [["Ta", "1a", 0, 0, 0], ["Ta", "1b", 0, 0, 0.5]]}, "method": {"name": "r²SCAN supercell at one k-point, searched from several starting structures in PBEsol, corrected for its size, and set against HSE06's band edges", "program": "VASP 6.6.1, with our DFT code for the band edges and the permittivity, and pydefect 0.10.1 for the correction"}, "notes": ["Charges from +3 to −5 were calculated, in a supercell of 66 atoms whose images lie 10.0 Å apart. There, at one mean-value k-point, away from Γ, VASP relaxed 51 defect structures with PBEsol, and then, with r²SCAN, the best at each charge that the defect held. A relaxation stops, often at its first step in the second functional, once it is predicted to gain under 4 meV more in the first or 8 meV in the second, and that gain is counted. One that runs out of steps may have up to 50 meV left. The size correction (after Kumagai and Oba) uses a static permittivity of 40 to 120 by axis.", "The band edges are HSE06's, by our DFT code, 3.7 eV apart. Aligned by the mean electrostatic potential, HSE06's valence-band top lies 0.49 eV below r²SCAN's, and its conduction-band bottom 0.25 eV above r²SCAN's, whose gap is 2.98 eV with the supercell's settings. These values leave out spin–orbit coupling, which narrows the ground state's gap by 0.37 eV. Unless it is said below, a deep level stays put while those edges move, so its depth changes by that edge's shift.", "Each charge's spin was chosen at a k-point that splits degenerate levels, and in PBEsol unless another came close there, so a higher one may be the true one. Only the nearest neighbours are listed, so longer bonds may be left out.", "The remaining notes are on the crystal's structure and ground state.", "With spin–orbit coupling a gap in r²SCAN is usually too narrow, so it needn't be nearer the real one than the gap without."], "caution": "Some of these results are doubtful; see the notes after them.", "values": {"stable_charges": null, "transition_levels": null, "formation_energy_with_fermi_level_at_valence_band_top_eV": null, "formation_energy_with_fermi_level_in_mid_gap_eV": null}, "structure": {"cell": {"a": 6.668, "b": 6.979, "c": 7.626, "alpha": 73.2, "beta": 88.99, "gamma": 75.71}, "sites": [["Bi", "2i", 0.2596, 0.4903, 0.3798], ["Bi", "2i", 0.267, 0.5361, 0.8718], ["Bi", "2i", 0.4866, 0.0135, 0.7562], ["Ta", "1a", 0, 0, 0], ["Ta", "1b", 0, 0, 0.5], ["O", "2i", 0.0894, 0.9333, 0.7672], ["O", "2i", 0.1055, 0.6987, 0.1249], ["O", "2i", 0.1008, 0.6979, 0.5294], ["O", "2i", 0.2748, 0.0418, 0.4347], ["O", "2i", 0.2743, 0.0522, 0.0319], ["O", "2i", 0.4734, 0.3346, 0.1298], ["O", "2i", 0.4743, 0.3807, 0.689]], "relaxed_in": "r²SCAN", "starting_structure": "a guess, made by putting other elements into another crystal's structure, and relaxing or resizing it with learned potentials"}, "ground_state": {"method": "r²SCAN", "program": "our DFT code", "energy_above_hull_meV_per_atom": 0, "magnetic_order": "none"}, "notes_on_the_results": {"notes": ["The defect's levels aren't settled, since at a charge of +3 the whole cell rearranged. Started from the same rearrangement, the perfect supercell gains nothing that matters in PBEsol, so the rearrangement is the defect's own, and reaches too far for this cell.", "The study goes on without counting those runs of the defect, so none of the numbers below is settled. That leaves no calculated state at a charge of +3, though one there may be stable. It may lie far lower, so any formation energy below may be far too high, and any charge beyond those that were calculated is a guess. As the Fermi level rises through the gap, the defect's charge goes from +2 to 0, then −1, then −5. (+2/0) lies 0.72 eV above the valence-band top and 3.01 eV below the conduction-band bottom. It takes more than one electron at once (negative U), and there the charge +1 lies 0.15 eV higher. (0/−1) lies 0.75 eV above the valence-band top and 2.98 eV below the conduction-band bottom. (−1/−5) isn't settled: at a charge of −4, the search for a trapped hole found only one that has at most a quarter of its orbital on any one atom, and whose depth this method can't give. Such a carrier can still be a small polaron that one atom shares with its neighbours. By r²SCAN or r²SCAN+rVV10, with the self-interaction taken out, most that we examined had over two thirds of their orbital on seven atoms. Whatever that state's energy, the charges −3 and −5 cross 0.86 eV above the valence-band top and 2.87 eV below the conduction-band bottom. The charge of −1 may not be stable at all, since the state at a charge of −4 may lie lower.", "At a charge of −5, its 6 nearest O (at first 1.99 Å away) move by 0.2 to 0.6 Å outwards. At a charge of −1, with two unpaired electrons and 86% of the atoms' spin on two O, one O atom nearby moves 1.2 Å, and then has 1 O at 1.23 Å, while 2 other O atoms move 0.6 to 0.9 Å away from the site. At a charge of 0, with one unpaired electron and 75% of the atoms' spin on two O, one O atom nearby moves 2.6 Å, into the empty site, and then has 2 O at 1.32 to 1.41 Å. At a charge of +2, with one unpaired electron and 71% of the atoms' spin on two O, one O atom nearby moves 2.8 Å, into the empty site, and then has 2 O at 1.34 to 1.40 Å.", "Formation energy, not settled: 0.94 eV with the Fermi level in mid-gap (4.50 eV at the valence-band top and −8.37 eV at the conduction-band bottom), under the conditions of growth that favour the defect most, with a chemical potential, counted from the element at 0 K, of −8.70 eV for Ta, in equilibrium with O₂ gas at 1000 K and 1 bar and solid Bi₂O₃ from the Materials Project. Under the conditions that favour it least, it costs 2.74 eV more. Where the energy is below zero, the defect would form until it had moved the Fermi level.", "At a charge of −1 the defect can capture an electron from the conduction-band bottom, which frees 2.62 eV. Its luminescence isn't settled, since its levels aren't, so these numbers are only for information. The atoms then move, by 4.3 amu^½ Å in mass-weighted distance, and give 1.12 eV to phonons, so the emission peaks at 1.50 eV. Of that relaxation, 0.28 eV is the correction for the cell's size, mostly for the ions' polarisation beyond it. The motion and its forces are only those within the cell. By the forces that set off that motion, the phonons' mean energy is 103 meV, and so the Huang–Rhys factor is 11. That makes the band 0.80 eV wide at half its height in the cold, and 0.81 eV at 300 K. The two states' parabolas cross 0.50 eV up, which is the classical barrier to capture without light. Any error in HSE06's gap passes into these energies. This capture is at the level (−1/−2), 1.11 eV above the valence-band top and 2.62 eV below the conduction-band bottom. That isn't among the levels above, since the state at a charge of −2 misses being stable by 0.21 eV where it comes nearest. In that state, with one unpaired electron and 83% of the atoms' spin on two O, one O atom nearby moves 1.5 Å, and then has 1 O at 1.37 Å, while one other O atom moves 0.9 Å away from the site.", "At a charge of +3 at least one starting structure didn't settle, or rearranged the whole cell, and is left out. It didn't settle on every site, so a lower one may have been missed. At a charge of −3 or above, the vacancy's holes can bond the anions around it in many ways. So further starting structures brought those anions together, or moved one towards the empty site. The most promising new structures, if any, were also relaxed in r²SCAN, and count where it finds them clearly lower. A still lower one isn't ruled out. At a charge of −5 the correction for the cell's size is 1.4 eV. It takes the charge as a point, and hasn't been tested here at so high a charge, so what rests on that state is less sure than usual.", "These further numbers aren't settled. A state at a charge of −4 isn't counted, since a carrier might trap itself more deeply. A state at a charge of +3 isn't counted, since the whole cell rearranged. If they are counted, then by r²SCAN's own states, at +3, +2, +1, 0, −1, −2, −3, −4 and −5, the metastable (−4/−5) lies 0.22 eV above the valence-band top, (+3/+2) lies 0.68 eV above the valence-band top and (−1/−5) lies 0.89 eV above the valence-band top. A carrier in a wide orbital is counted from its band edge there, and moves with it from r²SCAN to HSE06. The energy of a hole in a wide orbital depends on the cell. At its one k-point, the perfect crystal's highest filled level lies 0.16 eV below the valence-band top. At a charge of −4 the search for a trapped hole found one that is bound by 0.64 eV, but only 24% of it lies on its leading atom. The distortion that traps the hole costs 0.83 eV, so that its light would peak at 2.26 eV.", "The remaining notes are on the crystal's structure and ground state.", "Learned potentials relaxed some other structures of this formula and put them higher, and DFT didn't calculate them, so one may still be lower.", "Without spin–orbit coupling, a wide gap in r²SCAN of an oxide of Bi is typically within about 10% of the measured edge of absorption."], "on_the_method": {"known_error": "This sort of defect wasn't checked systematically, but donors' levels deeper than 0.1 eV were 0.4 eV from measured ones on average, and anion vacancies' 0.6 eV; formation energies were 0.5 eV off for Schottky and Frenkel pairs, nearly all in halides, and a like calculation of neutral oxygen vacancies was 0.8 eV off."}}, "run_times": {"this_property": ["Our DFT code, r²SCAN single point (22 atoms, 36 k-points): 19 s on 4 vCPUs (AMD EPYC).", "Our DFT code, HSE06 single point with band energies (22 atoms, 18 k-points, bands at 5 k-points): 1.8 min on 16 vCPUs (AMD EPYC).", "Our DFT code, r²SCAN single point with band energies (22 atoms, 75 k-points, bands at 4 k-points): 15 s on 16 vCPUs (Intel Xeon).", "Our DFT code, r²SCAN DFPT Γ-point phonons, permittivity and Born charges with their ground state (22 atoms, 36 k-points, further k-points of its own for the field's response): 92 s on 16 vCPUs (AMD EPYC).", "Our DFT code, r²SCAN DFPT Γ-point phonons with their ground state (22 atoms, 120 k-points): 3.4 min on 16 vCPUs (AMD EPYC).", "pydefect, finite-size charge corrections, 72 runs: 2 to 8 s each on 4 vCPUs, summing to 3.4 min.", "Its runs, timed or not, include those on the perfect crystal, and any on an element, but not those behind its hull of competing phases."]}}